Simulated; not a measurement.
{"formula": "CaPt2Ga2", "space_group": "I4/mmm", "property": "Bader charges", "method": {"name": "r²SCAN, with Bader's analysis of the density", "program": "our DFT code", "known_error": "In our tests on over 100 crystals, our DFT code's and VASP's mean charges of an element differed by 0.01 e in the median, and by about 0.3 e at most, in perchlorates, where our DFT code's match a calculation with all the electrons."}, "notes": ["A Bader charge is not an oxidation state: in a salt it's usually smaller, and in an alloy it also counts how the atoms share the space.", "Our own script averages the atoms' charges, and gives any maximum of the density on a bond between two like atoms of a non-metal or metalloid to those atoms.", "Electrons between the atoms, as in an electride, count as an atom's unless the density has a maximum there.", "The values leave out spin–orbit coupling."], "values": {"mean_charges_e": {"Ca": 1.43, "Pt": -0.93, "Ga": 0.21}, "mean_basin_volumes_Å3": {"Ca": 13.7, "Pt": 22.8, "Ga": 16.3}}, "structure": {"cell": {"a": 4.125, "c": 10.803}, "sites": [["Ca", "2a", 0, 0, 0], ["Pt", "4d", 0, 0.5, 0.25], ["Ga", "4e", 0, 0, 0.3825]], "relaxed_in": "r²SCAN", "starting_structure": "a calculated one from the Open Quantum Materials Database"}, "ground_state": {"method": "r²SCAN", "program": "our DFT code", "energy_above_hull_meV_per_atom": 66, "magnetic_order": "none"}, "notes_on_the_results": {"notes": ["The remaining notes are on the crystal's structure and ground state.", "The crystal lies 66 meV per atom above another structure of this formula, one from OQMD in space group P4/nmm."]}, "run_times": {"this_property": ["Our DFT code, r²SCAN single point with Bader charges (5 atoms, 972 k-points): 18 s on 4 vCPUs (Intel Xeon)."]}}